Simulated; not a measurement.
{"formula": "Sc5Cu2Ga5", "space_group": "C2/m", "property": "plasma frequency and Fermi velocity", "method": {"name": "r²SCAN", "program": "The DFT code and BoltzTraP2 26.3.1", "known_error": "In our tests on 28 metals, its plasma frequencies missed the measured ones by 13% in the median and were mostly too high, most of all in the magnets Fe and FeSn, at 1.7 and 2.6 times the measured."}, "notes": ["BoltzTraP2 interpolated the bands from 787 irreducible k-points. The sums over the Fermi surface are at 300 K, without spin–orbit coupling. The plasma frequency is Drude's, unscreened. All electrons are taken to have one mean free path λ, which isn't calculated. Correlations that make electrons heavier are left out."], "structure": {"cell": {"a": 14.48, "b": 4.229, "c": 8.74, "beta": 127.08}, "sites": [["Sc", "2a", 0, 0, 0], ["Sc", "4i", 0.1434, 0, 0.452], ["Sc", "4i", 0.1455, 0, 0.8352], ["Cu", "4i", 0.3396, 0, 0.8356], ["Ga", "2d", 0, 0.5, 0.5], ["Ga", "4i", 0.264, 0, 0.2643], ["Ga", "4i", 0.498, 0, 0.1994]], "relaxed_in": "r²SCAN", "starting_structure": "a calculated one from the Alexandria database"}, "values": {"plasma_frequency_eV": 3.1, "rms_fermi_velocity_1e5_m_per_s": 4.02, "resistivity_times_mean_free_path_1e-16_ohm_m2": 21.3, "lowest_plasma_frequency_eV": 2.8, "highest_plasma_frequency_eV": 3.43, "resistivity_times_mean_free_path_along_best_axis_1e-16_ohm_m2": 18.6, "resistivity_times_mean_free_path_along_worst_axis_1e-16_ohm_m2": 24.8}, "ground_state": {"method": "r²SCAN", "program": "dft", "energy_above_hull_meV_per_atom": 32, "magnetic_order": "none"}, "notes_on_the_results": {"notes": ["The plasma frequency is 3.43 eV normal to the bc plane, 3.04 along b and 2.80 along c, with a root mean square of 3.10. On their own k-mesh, these sums have 0.40 states per eV and atom at the Fermi level.", "The resistivity times λ is 18.6 × 10⁻¹⁶ Ω m² normal to the bc plane, 21.5 along b and 24.8 along c, with a harmonic mean of 21.3."]}, "run_times": {"this_property": ["r²SCAN single point with band energies, 5 runs (12 atoms, 225 k-points): from 10 s (bands at 111 k-points) to 35 s (bands at 787 k-points) on 16 vCPUs (AMD EPYC), summing to 1.8 min.", "BoltzTraP2, band interpolation and Boltzmann transport, 3 runs (12 atoms, 7 bands): from 3 s (111 irreducible k-points) to 4 s (787 irreducible k-points) on 4 vCPUs (AMD EPYC), summing to 10 s.", "Together these used 29 vCPU-minutes."]}}